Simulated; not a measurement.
{"series": "Reduction of M(V) with 3 × fluoride, at a net charge of −1, to M(IV), with a proton for each electron", "what_changes": "the element M", "about": "These values are gathered from the members' own records, and the series may have further members that aren't given here. A pair of members is compared in the methods that have both. The methods disagree on it if two put it in opposite orders, each by more than any stated margin, and it's otherwise too close to tell if one is within that margin. Signs are counted likewise. A percentage is null where the mean size is within the margin. Agreement between methods doesn't show that they're right.", "quantities": [{"quantity": "standard potential against the hydrogen electrode, in V, with 12 outer waters", "methods_and_checks": ["Single points in def2-TZVPD and SMD water, with any CCSD(T) in a local approximation (DLPNO) and near its basis limit, on B3LYP-D4's structures and vibrations of the lowest forms that a learned potential proposed, at 25 °C. Any CCSD(T) has ωB97M-V's outer waters. All methods share their arrangements, which scatter by about 6 kJ/mol a solute, so small differences between members may be chance. Against 76 potentials that were measured, or follow from measured constants, ωB97M-V's values with 12 outer waters were 0.20 V off on average (34% of their mean size), with a mean error of +0.12. The other methods' average misses were: PBE0-D3(BJ) 0.19, r²SCAN-D4 0.31, CCSD(T) 0.08 (on 12). Between like-charged cases that differ only in the ion or the ligand, the 104 changes were off by 35% of their measured mean size, and 96% of the 83 of 0.2 V or more had the right sign. Within one oxidation state, the 46 changes were off by 14% of their measured mean size, and 100% of the 35 of 0.2 V or more had the right sign. The check of ωB97M-V, whose marks were 0.3 V, 50% and 85%, was passed."], "members": [{"member": "V", "note": "[VOF₃(OH)(H₂O)]⁻ + H⁺ + e⁻ ⇌ [VOF₃(H₂O)]⁻ + H₂O.", "ωB97M-V": 1.36, "PBE0-D3(BJ)": 1.3, "r²SCAN-D4": 0.63}, {"member": "Mo", "note": "[MoOF₃(OH)(H₂O)]⁻ + H⁺ + e⁻ ⇌ [MoF₃(OH)₂(H₂O)]⁻.", "ωB97M-V": -0.21, "PBE0-D3(BJ)": -0.26, "r²SCAN-D4": -0.55}, {"member": "W", "note": "[WOF₃(OH)(H₂O)]⁻ + H⁺ + e⁻ ⇌ [WF₃(OH)₂(H₂O)]⁻. Its record lists a doubt.", "ωB97M-V": -0.78, "PBE0-D3(BJ)": -0.82, "r²SCAN-D4": -1.09}], "agreement": {"margin": 0.05, "all methods": {"on_each_member's_sign": {"agree": 3, "disagree": 0}, "on_each_pair's_order": {"agree": 3, "disagree": 0}}, "PBE0-D3(BJ) against ωB97M-V": {"on_each_member's_sign": {"agree": 3, "disagree": 0}, "on_each_pair's_order": {"agree": 3, "disagree": 0}, "mean_difference": -0.05, "mean_absolute_difference_as_percent_of_the_mean_size": 6.4, "mean_absolute_difference_in_changes_between_members_as_percent_of_their_mean_size": 0.9}, "r²SCAN-D4 against ωB97M-V": {"on_each_member's_sign": {"agree": 3, "disagree": 0}, "on_each_pair's_order": {"agree": 3, "disagree": 0}, "mean_difference": -0.46, "mean_absolute_difference_as_percent_of_the_mean_size": 58.7, "mean_absolute_difference_in_changes_between_members_as_percent_of_their_mean_size": 19.6}}}, {"quantity": "standard potential against the hydrogen electrode, in V, with no outer waters", "methods_and_checks": ["Single points in def2-TZVPD and SMD water, with any CCSD(T) in a local approximation (DLPNO) and near its basis limit, on B3LYP-D4's structures and vibrations of the lowest forms that a learned potential proposed, at 25 °C. Each species' form was chosen by ωB97M-V, allowing for outer waters, and so needn't be its lowest without them, or in another method. Against 76 potentials that were measured, or follow from measured constants, ωB97M-V's values with no outer waters were 0.47 V off on average (83% of their mean size), with a mean error of +0.43. The other methods' average misses were: PBE0-D3(BJ) 0.36, r²SCAN-D4 0.27, LC-ωPBE-D3(BJ) 0.44, CCSD(T) 0.29 (on 12). Between like-charged cases that differ only in the ion or the ligand, the 104 changes were off by 29% of their measured mean size, and 99% of the 83 of 0.2 V or more had the right sign. Within one oxidation state, the 46 changes were off by 18% of their measured mean size, and 100% of the 35 of 0.2 V or more had the right sign. The check of ωB97M-V, whose marks were 0.3 V, 50% and 85%, was missed."], "members": [{"member": "V", "note": "[VOF₃(OH)(H₂O)]⁻ + H⁺ + e⁻ ⇌ [VOF₃(H₂O)]⁻ + H₂O.", "ωB97M-V": 1.23, "PBE0-D3(BJ)": 1.08, "r²SCAN-D4": 0.39, "LC-ωPBE-D3(BJ)": 1.27}, {"member": "Mo", "note": "[MoOF₃(OH)(H₂O)]⁻ + H⁺ + e⁻ ⇌ [MoF₃(OH)₂(H₂O)]⁻.", "ωB97M-V": -0.34, "PBE0-D3(BJ)": -0.44, "r²SCAN-D4": -0.71, "LC-ωPBE-D3(BJ)": -0.29}, {"member": "W", "note": "[WOF₃(OH)(H₂O)]⁻ + H⁺ + e⁻ ⇌ [WF₃(OH)₂(H₂O)]⁻. Its record lists a doubt.", "ωB97M-V": -0.99, "PBE0-D3(BJ)": -1.06, "r²SCAN-D4": -1.29, "LC-ωPBE-D3(BJ)": -0.91}], "agreement": {"margin": 0.05, "all methods": {"on_each_member's_sign": {"agree": 3, "disagree": 0}, "on_each_pair's_order": {"agree": 3, "disagree": 0}}, "PBE0-D3(BJ) against ωB97M-V": {"on_each_member's_sign": {"agree": 3, "disagree": 0}, "on_each_pair's_order": {"agree": 3, "disagree": 0}, "mean_difference": -0.107, "mean_absolute_difference_as_percent_of_the_mean_size": 12.5, "mean_absolute_difference_in_changes_between_members_as_percent_of_their_mean_size": 3.6}, "r²SCAN-D4 against ωB97M-V": {"on_each_member's_sign": {"agree": 3, "disagree": 0}, "on_each_pair's_order": {"agree": 3, "disagree": 0}, "mean_difference": -0.503, "mean_absolute_difference_as_percent_of_the_mean_size": 59.0, "mean_absolute_difference_in_changes_between_members_as_percent_of_their_mean_size": 24.3}, "LC-ωPBE-D3(BJ) against ωB97M-V": {"on_each_member's_sign": {"agree": 3, "disagree": 0}, "on_each_pair's_order": {"agree": 3, "disagree": 0}, "mean_difference": 0.0567, "mean_absolute_difference_as_percent_of_the_mean_size": 6.6, "mean_absolute_difference_in_changes_between_members_as_percent_of_their_mean_size": 1.8}}}]}